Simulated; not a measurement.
{"formula": "BaZn(SeO4)2", "space_group": "R-3", "property": "lattice thermal conductivity", "of": {"temperature_K": 600}, "method": {"name": "the phonons' Boltzmann equation with three-phonon, four-phonon and isotope scattering, and wave-like tunnelling between branches, on forces from r²SCAN", "program": "The DFT code, phono3py 4.13 and FourPhonon 1.3, with our own scripts for the force constants", "known_error": "In our test of r²SCAN near 300 K on 7 crystals with such strongly damped phonons, it was typically a factor of 1.4 from the measured value, and mostly too low."}, "notes": ["The crystal is taken as perfectly ordered, and any mixing of its elements on one kind of site, as in a solid solution, would usually lower the conductivity, and greatly if their masses differ widely.", "The conductivity is a mean over directions, for the perfect lattice as it is at 0 K, whether or not that survives to this temperature.", "The force constants were fitted to the forces in 118 randomly displaced supercells, with Born charges found by perturbation theory with r²SCAN.", "The strongest bonds set the cubic forces' share, which says little of a loosely held atom.", "The carriers' medians are weighted by the heat that each mode carries, and that of the free path needn't be the product of the other two. These medians follow whichever modes still carry the heat, so more scattering can raise them.", "Branches are counted from the lowest at each wavevector.", "The phonons' mesh has 729 wavevectors, and a listed mode's share of the heat is that of all its equivalent wavevectors together. The modes nearest Γ also stand for the longer waves that the mesh misses, so their shares, and those of the lowest frequencies, depend on the mesh. The four-phonon rates are sampled at random, so the lifetime and share of a mode that is scattered mostly that way can be far off.", "Tunnelling between branches is in the conductivity, and is left out of the shares of the heat and of the medians.", "An element's sites are numbered in the order in which the structure lists them.", "Wavevectors q are in the reciprocal axes of the conventional cell.", "The remaining notes are on the crystal's structure and ground state.", "The gap in r²SCAN is typically 20 to 30% too narrow, by our tests."], "caution": "Some of these results are doubtful; see the notes after them.", "structure": {"cell": {"a": 5.031, "c": 22.607}, "sites": [["Ba", "3a", 0, 0, 0], ["Zn", "3b", 0, 0, 0.5], ["Se", "6c", 0, 0, 0.2415], ["O", "6c", 0, 0, 0.3146], ["O", "18f", 0.013, 0.3567, 0.8882]], "relaxed_in": "r²SCAN", "starting_structure": "a calculated one from the Alexandria database"}, "values": {"conductivity_W_per_m_K": 1.2, "conductivity_by_axis_W_per_m_K": {"a": 1.3, "b": 1.3, "c": 0.95}, "isotopically_pure_conductivity_W_per_m_K": 1.2, "conductivity_in_100_nm_grains_W_per_m_K": 1.1, "conductivity_by_axis_within_one_100_nm_grain_W_per_m_K": {"a": 1.2, "b": 1.2, "c": 0.89}, "frequency_below_which_heat_is_carried_in_100_nm_grains_cm-1": {"50%": 57, "90%": 171}, "percent_of_heat_by_the_lowest_three_branches_in_100_nm_grains": 62, "lattice_thermal_diffusivity_mm2_per_s": 0.44, "isochoric_heat_capacity_MJ_per_m3_K": 2.74, "heat_carriers": {"median_free_path_nm": 4.6, "median_speed_km_per_s": 2.1, "median_lifetime_ps": 1.8, "percent_of_heat_capacity_that_carries_half_the_heat": 1.1}, "frequency_below_which_heat_is_carried_cm-1": {"50%": 49, "90%": 165}, "percent_of_heat_by_frequency_cm-1": {"0 to 50": 50, "50 to 100": 27, "100 to 150": 11, "150 to 200": 5, "200 to 250": 1, "250 to 300": 1, "over 300": 5}, "percent_of_heat_by_branch": {"1": 21, "2": 22, "3": 23, "4": 6, "5": 5, "6": 5, "7 to 36": 19}, "modes_that_carry_the_most_heat": [{"branch": 3, "at": "q = (1/9, 0, 0)", "equivalent_wavevectors": 6, "frequency_cm-1": 40, "speed_km_per_s": 4.6, "lifetime_ps": 4.0, "percent_of_heat": 4.8}, {"branch": 3, "at": "q = (0, 1/9, 1/3)", "equivalent_wavevectors": 6, "frequency_cm-1": 42, "speed_km_per_s": 4.1, "lifetime_ps": 5.2, "percent_of_heat": 4.0}, {"branch": 2, "at": "q = (1/9, 0, 0)", "equivalent_wavevectors": 6, "frequency_cm-1": 23, "speed_km_per_s": 2.8, "lifetime_ps": 7.8, "percent_of_heat": 3.4}, {"branch": 2, "at": "q = (1/9, 0, 1/3)", "equivalent_wavevectors": 6, "frequency_cm-1": 22, "speed_km_per_s": 2.3, "lifetime_ps": 14, "percent_of_heat": 3.2}, {"branch": 1, "at": "q = (1/9, 0, 0)", "equivalent_wavevectors": 6, "frequency_cm-1": 21, "speed_km_per_s": 2.6, "lifetime_ps": 7.7, "percent_of_heat": 2.9}, {"branch": 3, "at": "q = (0, 0, 1/3)", "equivalent_wavevectors": 2, "frequency_cm-1": 18, "speed_km_per_s": 3.6, "lifetime_ps": 21, "percent_of_heat": 2.7}, {"branch": 1, "at": "q = (1/9, 0, 1/3)", "equivalent_wavevectors": 6, "frequency_cm-1": 20, "speed_km_per_s": 2.0, "lifetime_ps": 14, "percent_of_heat": 2.6}, {"branch": 3, "at": "q = (1/9, 0, 1/3)", "equivalent_wavevectors": 6, "frequency_cm-1": 47, "speed_km_per_s": 4.5, "lifetime_ps": 2.2, "percent_of_heat": 2.0}], "heat_capacity_weighted_anharmonic_linewidth_percent_of_frequency": 7.0, "cubic_forces_at_classical_thermal_displacements_percent_of_harmonic": 22, "four_phonon_percent_of_heat_carrying_phonons_scattering": 18, "tunnelling_percent_of_conductivity": 36}, "ground_state": {"method": "r²SCAN", "program": "dft", "energy_above_hull_meV_per_atom": 23, "magnetic_order": "none"}, "notes_on_the_results": {"notes": ["The conductivity would be 17% higher without four-phonon scattering, and 1% higher in the relaxation-time approximation.", "Our own correction for the longest sound waves, which phono3py's mesh samples poorly, gives 8% of the conductivity.", "The grains' walls are taken to scatter every phonon. The conductivity in grains includes 0.43 W/(m K) of tunnelling, which was calculated again with the walls' scattering added to the modes' widths. The values by axis within one grain include tunnelling.", "Tunnelling isn't calculated again for the mean values without four-phonon scattering and with one isotope of each element, but is held at 0.43 W/(m K).", "By the fitted force constants, the lowest optical mode at Γ is 86 cm⁻¹, moving the atoms mostly perpendicular to c, with 63% of its kinetic energy on Ba, 17% on O (16% on O2) and 12% on Zn; and the lowest mode of the waves that double the cell, at q = (0, 1/2, 1), is 49 cm⁻¹, moving the atoms mostly along c, with 66% of its kinetic energy on Ba, 14% on Se and 13% on O. A mode can be low because its atoms are heavy, so these shares needn't show which atom is held most loosely.", "At 600 K its phonons are strongly damped. Heat then also shifts their frequencies, which is left out, and can change the value by a third or more.", "A separate calculation of its harmonic spectrum, by frozen waves, found no imaginary mode at its own wavevectors."]}, "run_times": {"this_property": ["Drawing of randomly displaced supercells: 1 s on 4 vCPUs (AMD EPYC).", "r²SCAN single point, 82 runs: from 11 s (36 atoms, 2×2×2 k-mesh) to 26 s (48 atoms, 2×2×2 k-mesh) on 4 vCPUs (AMD EPYC), summing to 24 min.", "r²SCAN single point, 40 runs (60 atoms): from 5 s (6 k-points) to 13 s (2×2×2 k-mesh) on 16 vCPUs (AMD EPYC), summing to 6.1 min.", "r²SCAN DFPT permittivity and Born charges with their ground state (12 atoms, 64 k-points, further k-points of its own for the field's response): 12 s on 16 vCPUs (AMD EPYC).", "phono3py and FourPhonon, phonon Boltzmann transport with three-phonon scattering and randomly sampled four-phonon processes, after a fit of force constants to given forces (12 atoms, 729 three-phonon q-points): 4.8 min on 16 vCPUs (AMD EPYC).", "Together these used 4.6 vCPU-hours."]}}